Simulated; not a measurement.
{"formula": "Ca2YScTe4", "space_group": "P2/m", "property": "band gap", "method": {"name": "HSE06, without phonons or spin–orbit coupling, but for the values that name the coupling", "program": "dft", "known_error": "In our tests HSE06 closed several narrow gaps, of up to 0.3 eV, and an optical one of 0.75 eV. A zero can also be false where the real crystal has a lower symmetry."}, "notes": ["The calculation keeps the crystal's symmetry, so it could miss a gap that needs orbitals or charges to order, or atoms to pair."], "values": {"band_gap_eV": 0.0, "band_gap_with_spin_orbit_eV": 0.0}, "structure": {"cell": {"a": 7.485, "b": 4.321, "c": 7.621, "beta": 109.06}, "sites": [["Ca", "1a", 0, 0, 0], ["Ca", "1e", 0.5, 0.5, 0], ["Y", "1f", 0, 0.5, 0.5], ["Sc", "1g", 0.5, 0, 0.5], ["Te", "2m", 0.2543, 0, 0.7421], ["Te", "2n", 0.2608, 0.5, 0.2629]], "relaxed_in": "r²SCAN+rVV10", "starting_structure": "a calculated one from the Alexandria database"}, "ground_state": {"method": "r²SCAN+rVV10", "program": "dft", "energy_above_hull_meV_per_atom": 51, "band_gap_eV": 0.0, "band_gap_with_spin_orbit_eV": 0.0, "magnetic_order": "none"}, "notes_on_the_results": {"notes": ["When HSE06 is made self-consistent with spin–orbit coupling, there is still no gap."]}, "run_times": {"this_property": ["HSE06 single point with band energies (8 atoms, 72 k-points, bands at 10 k-points): 35 s on 16 vCPUs (AMD EPYC).", "r²SCAN+SOC single point with band energies (8 atoms, 120 k-points, with a search for the band edges over many further k-points): 16 s on 16 vCPUs (AMD EPYC).", "HSE06+SOC single point with band energies (8 atoms, 72 k-points, bands at 1 k-point): 2.6 min on 32 vCPUs (AMD EPYC).", "r²SCAN single point (8 atoms, 48 k-points): 8 s on 4 vCPUs (AMD EPYC).", "r²SCAN single point (8 atoms, 384 k-points): 6 s on 16 vCPUs (AMD EPYC).", "r²SCAN single point with band energies (8 atoms, 200 k-points, bands at 297 k-points): 10 s on 16 vCPUs (AMD EPYC).", "Together these used 1.7 vCPU-hours."]}}